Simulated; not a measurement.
{"conductor": "W (bcc)", "boundary": "Σ5 (310)[001] symmetric tilt boundary", "disorientation_deg": 36.9, "guest": "Sn", "series": ["The resistance that guests add to the Σ5 (310)[001] symmetric tilt boundary of W (bcc)", "The resistance that Sn adds to conductors' grain boundaries"], "method": "Landauer transmission at zero bias between two semi-infinite perfect crystals, from plane-wave PAW DFT in our DFT code, in r²SCAN, PBEsol, LAK (the meta-GGA of Lebeda, Aschebrock and Kümmel) and PBEsol+SOC (with spin–orbit coupling), all on one structure. The junction's potential comes from a slab of 49 atoms, with about 15 Å or more of each crystal, k-points that span 38 Å or more, a Gaussian smearing of 0.1 eV and no search for lower electronic states. Each crystal's potential comes from a bulk run of its own. The plane waves fade out smoothly around 330 eV in r²SCAN, 330 eV in PBEsol, 570 eV in LAK and 330 eV in PBEsol+SOC. The conductance per area, G, is averaged over the electrons' energies at 300 K, with the atoms at rest, and is summed over 1,684 inequivalent k-points in r²SCAN, which the program refined. With G₁ and G₂ the perfect crystals' ballistic conductances, the specific resistance is 1/G − (1/G₁ + 1/G₂)/2, a formula that takes the arriving electrons' directions to be randomised. 1 fΩ m² is 10⁻¹⁵ Ω m². Those sizes and methods are of the cell with 6.3 guests per nm². The clean boundary has the same cutoffs, in its own repeat.", "structure_found_by": "The clean boundary is flat, ordered and at 0 K. 2,115 trials on interatomic potentials, ranked by the learned potential PET-MAD, proposed its forms. r²SCAN relaxed the best in a periodic bicrystal, whose boundaries are about 13 Å apart, and this is the lowest that ended soundly, or the simplest that ties with it. It was then set between two perfect crystals at r²SCAN's lattice, which were held at the offset of that bicrystal's grains, and r²SCAN relaxed the 19 Å between them again, in a slab with about 7 Å or more of each. At 1.26 guests per nm², a learned potential proposed the guest's sites, r²SCAN relaxed 4 of them, and the lowest sound one was taken. Each denser cell starts from that site in a smaller repeat, with no new search, so it needn't be the lowest form at its coverage, and whether it would form wasn't calculated. Every cell was relaxed as a bicrystal with guests at one of its two boundaries, whose grains could part and slide, and then between perfect crystals as the clean one was. The guests are an ordered array, and not a random one. The dilute guest had no moment over 0.1 μB, so no cell has spin.", "tests": "On 15 ordered grain boundaries in 11 conductors, 25 Å of each crystal in the slab changed the resistance by at most 0.5%. Relaxing a region about 10 Å thicker around each of those boundaries changed its resistance by at most 2%. As a second code, SIESTA with TBtrans repeated 200 of our smaller ordered boundaries in PBEsol, on the same structures and by the same formula. Of those, 95 had a guest, and 183 were drawn at random. It gave no result on 2 more. Our DFT code's whole resistance differed from SIESTA's by a median 1.3%, and by at most 20%. In seven null tests, in which the guest was the host's own atom in a shaken supercell, the resistance came within 1.5% of the clean boundary's, and our margin for a real change is twice that. Without the refined run, what the guests add in the main method moved by a median 0.2% of the clean boundary's resistance, and by at most 3%, in 51 cells of 19 cases. A null test at copper's coherent twin was then 3.6% off, so without that run the margin is 7% at a boundary that reflects under a tenth.", "lab_check": "We found no usable measurement of what a known amount of an impurity adds to a boundary's resistance. On elemental metals' clean boundaries this method missed its lab check, as in earlier studies, since real polycrystals resisted up to several times as much.", "the_dilute_site": {"about": "In r²SCAN, PBEsol and RPBE, on r²SCAN's structures, scaled to each method's lattice, at a fixed length and at 0 K. A negative energy favours the boundary over the guest's lowest site in the bulk. In 20 tests, twice the area moved such an energy by about 0.04 eV on average (3 to 6% of the mean size), and by 0.2 eV at most. The lab check above isn't of these energies.", "sort": "in place of W", "distance_from_the_boundary's_plane_A": 0.0, "segregation_energy_eV": {"r²SCAN": -1.03, "PBEsol": -1.02, "RPBE": -1.02}}, "by_coverage": [{"guests_per_nm2": 1.26, "guests'_spacing_along_their_rows_and_between_those_A": [9.4, 8.5], "doubts": ["Some of these results are doubtful; see the notes after them."], "results": {"r²SCAN": {"specific_resistance_fOhm_m2": 1.35, "conductance_per_fOhm_m2": 0.4, "perfect_crystal's_ballistic_conductance_per_fOhm_m2": 0.87, "percent_of_channels_reflected": 54.0, "program's_estimate_of_the_k_sum's_error_in_the_conductance_percent": 0.7}, "PBEsol": {"specific_resistance_fOhm_m2": 1.23, "conductance_per_fOhm_m2": 0.4383, "perfect_crystal's_ballistic_conductance_per_fOhm_m2": 0.952, "percent_of_channels_reflected": 54.0, "program's_estimate_of_the_k_sum's_error_in_the_conductance_percent": 0.7}, "LAK": {"specific_resistance_fOhm_m2": 1.59, "conductance_per_fOhm_m2": 0.3453, "perfect_crystal's_ballistic_conductance_per_fOhm_m2": 0.765, "percent_of_channels_reflected": 54.9, "program's_estimate_of_the_k_sum's_error_in_the_conductance_percent": 0.8}, "PBEsol+SOC": {"specific_resistance_fOhm_m2": 1.46, "conductance_per_fOhm_m2": 0.3706, "perfect_crystal's_ballistic_conductance_per_fOhm_m2": 0.806, "percent_of_channels_reflected": 54.0, "program's_estimate_of_the_k_sum's_error_in_the_conductance_percent": 0.8}}, "clean_boundary's_specific_resistance_fOhm_m2": {"r²SCAN": 1.13, "PBEsol": 1.03, "LAK": 1.28, "PBEsol+SOC": 1.24}, "added_resistance_fOhm_m2": {"r²SCAN": 0.22, "PBEsol": 0.2, "LAK": 0.3, "PBEsol+SOC": 0.22}, "added_as_percent_of_the_clean": {"r²SCAN": 19, "PBEsol": 20, "LAK": 24, "PBEsol+SOC": 18}, "agreement": "All 4 methods with a value have it raise the resistance, by 18% to 24%.", "in_r²SCAN": {"guest's_neighbours_within_1.25_times_its_shortest_bonds_A": {"W": [2.72, 2.72, 2.82, 2.82, 3.03, 3.04, 3.11, 3.11, 3.18, 3.18, 3.21, 3.21]}, "widening_over_the_clean_boundary_A": 0.05, "grains'_slide_from_the_start_A": 0.01, "largest_change_in_a_distance_under_3.5_A_from_the_start_A": 0.01, "guest's_Bader_charge_e": -0.06}, "notes_on_the_results": {"doubts": ["In r²SCAN and PBEsol and LAK and PBEsol+SOC this cell or the clean one lacks the second, refined self-consistent run, so their difference is less sure."]}}, {"guests_per_nm2": 3.15, "guests'_spacing_along_their_rows_and_between_those_A": [5.3, 6.0], "doubts": ["Some of these results are doubtful; see the notes after them."], "results": {"r²SCAN": {"specific_resistance_fOhm_m2": 1.81, "conductance_per_fOhm_m2": 0.3382, "perfect_crystal's_ballistic_conductance_per_fOhm_m2": 0.87, "percent_of_channels_reflected": 61.1, "program's_estimate_of_the_k_sum's_error_in_the_conductance_percent": 0.8}, "PBEsol": {"specific_resistance_fOhm_m2": 1.61, "conductance_per_fOhm_m2": 0.3754, "perfect_crystal's_ballistic_conductance_per_fOhm_m2": 0.951, "percent_of_channels_reflected": 60.6, "program's_estimate_of_the_k_sum's_error_in_the_conductance_percent": 0.8}, "LAK": {"specific_resistance_fOhm_m2": 2.08, "conductance_per_fOhm_m2": 0.295, "perfect_crystal's_ballistic_conductance_per_fOhm_m2": 0.766, "percent_of_channels_reflected": 61.5, "program's_estimate_of_the_k_sum's_error_in_the_conductance_percent": 0.8}, "PBEsol+SOC": {"specific_resistance_fOhm_m2": 1.83, "conductance_per_fOhm_m2": 0.3254, "perfect_crystal's_ballistic_conductance_per_fOhm_m2": 0.807, "percent_of_channels_reflected": 59.7, "program's_estimate_of_the_k_sum's_error_in_the_conductance_percent": 0.8}}, "clean_boundary's_specific_resistance_fOhm_m2": {"r²SCAN": 1.13, "PBEsol": 1.03, "LAK": 1.28, "PBEsol+SOC": 1.24}, "added_resistance_fOhm_m2": {"r²SCAN": 0.67, "PBEsol": 0.59, "LAK": 0.8, "PBEsol+SOC": 0.59}, "added_as_percent_of_the_clean": {"r²SCAN": 59, "PBEsol": 57, "LAK": 62, "PBEsol+SOC": 48}, "agreement": "All 4 methods with a value have it raise the resistance, by 48% to 62%.", "in_r²SCAN": {"guest's_neighbours_within_1.25_times_its_shortest_bonds_A": {"W": [2.73, 2.74, 2.83, 2.84, 3.02, 3.05, 3.11, 3.12, 3.16, 3.18, 3.19, 3.25]}, "widening_over_the_clean_boundary_A": 0.13, "grains'_slide_from_the_start_A": 0.04, "largest_change_in_a_distance_under_3.5_A_from_the_start_A": 0.12, "guest's_Bader_charge_e": -0.05}, "notes_on_the_results": {"doubts": ["In r²SCAN and PBEsol and LAK and PBEsol+SOC this cell or the clean one lacks the second, refined self-consistent run, so their difference is less sure."]}}, {"guests_per_nm2": 6.3, "guests'_spacing_along_their_rows_and_between_those_A": [3.2, 5.0], "doubts": ["Some of these results are doubtful; see the notes after them."], "results": {"r²SCAN": {"specific_resistance_fOhm_m2": 3.0, "conductance_per_fOhm_m2": 0.2409, "perfect_crystal's_ballistic_conductance_per_fOhm_m2": 0.87, "percent_of_channels_reflected": 72.3, "program's_estimate_of_the_k_sum's_error_in_the_conductance_percent": 0.8}, "PBEsol": {"specific_resistance_fOhm_m2": 2.69, "conductance_per_fOhm_m2": 0.2672, "perfect_crystal's_ballistic_conductance_per_fOhm_m2": 0.951, "percent_of_channels_reflected": 71.9, "program's_estimate_of_the_k_sum's_error_in_the_conductance_percent": 0.8}, "LAK": {"specific_resistance_fOhm_m2": 3.52, "conductance_per_fOhm_m2": 0.207, "perfect_crystal's_ballistic_conductance_per_fOhm_m2": 0.766, "percent_of_channels_reflected": 73.0, "program's_estimate_of_the_k_sum's_error_in_the_conductance_percent": 0.8}, "PBEsol+SOC": {"specific_resistance_fOhm_m2": 3.0, "conductance_per_fOhm_m2": 0.236, "perfect_crystal's_ballistic_conductance_per_fOhm_m2": 0.806, "percent_of_channels_reflected": 70.7, "program's_estimate_of_the_k_sum's_error_in_the_conductance_percent": 0.8}}, "clean_boundary's_specific_resistance_fOhm_m2": {"r²SCAN": 1.13, "PBEsol": 1.03, "LAK": 1.28, "PBEsol+SOC": 1.24}, "added_resistance_fOhm_m2": {"r²SCAN": 1.87, "PBEsol": 1.66, "LAK": 2.24, "PBEsol+SOC": 1.76}, "added_as_percent_of_the_clean": {"r²SCAN": 165, "PBEsol": 162, "LAK": 174, "PBEsol+SOC": 142}, "agreement": "All 4 methods with a value have it raise the resistance, by 142% to 174%.", "in_r²SCAN": {"guest's_neighbours_within_1.25_times_its_shortest_bonds_A": {"W": [2.67, 2.81, 2.81, 2.88, 2.88, 2.88, 3.04, 3.25, 3.25, 3.27], "Sn": [3.17, 3.17]}, "widening_over_the_clean_boundary_A": 0.27, "grains'_slide_from_the_start_A": 1.06, "largest_change_in_a_distance_under_3.5_A_from_the_start_A": 1.05, "guest's_Bader_charge_e": -0.06}, "notes_on_the_results": {"doubts": ["From its start at the searched site the grains slid by 1.1 Å, and neighbours' distances changed by up to 1.1 Å. So the boundary has changed its form, and the added resistance includes that.", "In r²SCAN and PBEsol and LAK and PBEsol+SOC this cell or the clean one lacks the second, refined self-consistent run, so their difference is less sure."]}}], "the_boundary": {"about": "In r²SCAN, for the clean boundary in the periodic bicrystal. A bond joins atoms within 3.83 Å. An atom is disturbed if its neighbours lie, as a root mean square, over a tenth of the shortest bond from their places in either grain.", "lattice_constants_A": [3.169, 3.169, 3.169], "energy_J_m2": 2.387, "excess_volume_A3_per_A2": 0.31, "repeat's_area_A2": 15.9, "the_boundary's_plane_is": "no mirror or glide plane", "disturbed_atoms_per_nm2": 31.5, "net_bonds_missing_per_nm2": 12.6, "shortest_distances_A": {"bicrystal": {"W–W": 2.57}, "bulk": {"W–W": 2.74}}}, "structure_at_6.3_guests_per_nm2": {"guest's_place_among_the_atoms_between_counted_from_0": 9, "repeat_in_the_plane_A": [[3.169, 0.0, 0.0], [1.5845, 5.0106, 0.0]], "lower_crystal": {"fills_the_heights_below_A": 3.653, "vectors_A": [[3.169, 0.0, 0.0], [-1.5845, 5.0106, 0.0], [-1.5845, 2.0042, 1.0021]], "atoms_A": [["W", 1.92, 1.497, 6.158]]}, "atoms_between_A": [["W", 3.504, 2.498, 4.154], ["W", 1.92, 4.5, 5.154], ["W", 1.92, 1.495, 6.162], ["W", 3.505, 3.505, 7.169], ["W", 0.336, 0.483, 8.145], ["W", 1.921, 2.512, 9.163], ["W", 3.505, 4.518, 10.213], ["W", 3.506, 1.502, 11.049], ["W", 1.922, 3.542, 12.302], ["Sn", 0.341, 1.062, 13.682], ["W", 3.51, 3.912, 14.745], ["W", 1.926, 1.955, 15.817], ["W", 1.926, 4.939, 16.751], ["W", 3.511, 2.936, 17.788], ["W", 1.927, 0.93, 18.777], ["W", 1.927, 3.947, 19.768], ["W", 3.512, 1.941, 20.775], ["W", 3.512, 4.949, 21.778], ["W", 1.928, 2.944, 22.781]], "upper_crystal": {"fills_the_heights_above_A": 23.281, "vectors_A": [[-3.169, 0.0, 0.0], [1.5845, -5.0106, 0.0], [1.5845, -2.0042, 1.0021]], "atoms_A": [["W", 1.928, 3.948, 19.773]]}}, "run_times": ["r²SCAN relaxation between two leads, in our DFT code, 2 runs (33 atoms): 33 to 150 s each on 16 vCPUs (AMD EPYC, Intel Xeon Platinum 8488C).", "r²SCAN relaxation of a bicrystal and its third vector, in our DFT code (130 atoms): 137 s on 32 vCPUs (Intel Xeon).", "r²SCAN relaxation of a bicrystal and its third vector, in our DFT code (130 atoms): 16 s on one H100.", "r²SCAN relaxation between two leads, in our DFT code (165 atoms): 639 s on 32 vCPUs (AMD EPYC).", "r²SCAN transmission in our DFT code, 2 runs (98 to 245 atoms): 117 to 389 s each on one H100.", "PBEsol transmission in our DFT code, 2 runs (98 to 245 atoms): 106 to 391 s each on one H100.", "LAK transmission in our DFT code, 2 runs (98 to 245 atoms): 132 to 704 s each on one H100.", "PBEsol+SOC transmission in our DFT code, 4 runs (49 to 245 atoms): 237 to 2,802 s each on one H100.", "r²SCAN transmission in our DFT code, 2 runs (49 atoms): 1,776 to 2,512 s each on 16 vCPUs (AMD EPYC 9755, Intel Xeon Platinum 8488C).", "PBEsol transmission in our DFT code, 2 runs (49 atoms): 619 to 2,254 s each on 16 vCPUs (AMD EPYC, Intel Xeon).", "LAK transmission in our DFT code, 2 runs (49 atoms): 858 to 2,109 s each on 16 vCPUs (AMD EPYC, AMD EPYC 9755).", "r²SCAN relaxation of a bicrystal and its third vector, in our DFT code, 4 runs (26 to 52 atoms): 27 to 187 s each on 16 vCPUs (AMD EPYC 9755, Intel Xeon, Intel Xeon Platinum 8488C).", "r²SCAN relaxation between two leads, in our DFT code (66 atoms): 11 s on one H100."]}